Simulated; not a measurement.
{"formula": "Zr2IBr5", "space_group": "Amm2", "property": "refractive index and optical absorption", "method": {"name": "r²SCAN+rVV10 by independent particles, moved to HSE06's gap, without excitons, local fields, phonons or spin–orbit coupling", "program": "dft", "known_error": "In our tests on 54 crystals with direct gaps over 1.2 eV, it missed the refractive index measured below the gap by 3% on average, while Abbe numbers were about a quarter too high, and absorption near the edge was often only half the measured."}, "notes": ["Coordinates of k are in the reciprocal axes of the conventional cell."], "caution": "Some of these results are doubtful; see the notes after them.", "structure": {"cell": {"a": 6.295, "b": 11.693, "c": 7.031}, "sites": [["Zr", "4c", 0.2396, 0, 0], ["I", "2a", 0, 0, 0.347], ["Br", "2b", 0.5, 0, 0.6894], ["Br", "4d", 0, 0.1626, 0.8383], ["Br", "4e", 0.5, 0.1633, 0.1458]], "relaxed_in": "r²SCAN+rVV10", "starting_structure": "a calculated one from the Open Quantum Materials Database"}, "values": {"refractive_index_at_long_wavelengths": 2.69, "electronic_permittivity": 7.95, "refractive_index_at_589_nm": 1.7, "refractive_index_at_589_nm_by_polarisation": {"along a": 0.83, "along b": 2.09, "along c": 2.17}, "birefringence_at_long_wavelengths": 1.85, "birefringence_at_589_nm": 1.34, "abbe_number": null, "onset_of_direct_absorption_at_1_per_μm_eV": 1.21, "onset_above_band_gap_eV": 0.37, "onset_of_direct_absorption_at_10_per_μm_eV": 1.31, "direct_absorption_at_589_nm_per_μm": 21, "efficiency_of_an_ideal_solar_cell_0.5_μm_thick_by_direct_absorption_percent": 20.8}, "ground_state": {"method": "r²SCAN+rVV10", "program": "dft", "energy_above_hull_meV_per_atom": 3, "magnetic_order": "none"}, "notes_on_the_results": {"notes": ["Every transition is moved up by 0.60 eV, which makes the least direct gap 1.00 eV, as in HSE06. The band gap in HSE06 is 0.84 eV, and without phonons nothing is absorbed between the two.", "The transition across r²SCAN+rVV10's least direct gap, at the zone-boundary point k = (0.5, 0.5, 0.5), is forbidden or nearly so: its Kane energy 2|p|²/m is under 0.01 eV. The first transition at that point whose mean Kane energy is 1 eV or more lies 0.47 eV higher.", "Some polarisation reaches 1 per μm at 1.18 eV, and at 1.29 eV all of them do, a spread of 0.11 eV. By axis, it is first reached at 1.18 eV along a, 1.29 eV along b and 1.24 eV along c.", "Up to 8 eV, the mean ε₂, smoothed by 0.1 eV, has peaks of 17 at 1.5 eV, 4.6 at 4.7 eV and 5.5 at 7.7 eV.", "Light of 589 nm lies above the direct gap, so the index there is the real part of a complex one, which we haven't tested and which can change fast with the wavelength. The mean index doesn't rise from 656 nm to 486, where it is 1.84 and 1.63, so it has no Abbe number.", "The mean indices, the absorption, its onsets and the efficiency are from n and k averaged over the three principal polarisations, whose permittivities are the eigenvalues of the complex tensor. The electronic permittivity is the mean of those eigenvalues in the static limit, and so needn't be the mean index squared. At 589 nm the three polarisations have indices of 0.83, 2.09 and 2.17, and coefficients 4πk/λ of 63, 0.35 and 0.41 per μm. Where the polarisations differ much, a real film or powder can be far from their mean, depending on its grains' size and orientation. For the first polarisation, ε₁ is negative, and a flat face would reflect 72% of the light, so the coefficient says how fast light dies away inside the crystal, and not how much of a beam is absorbed. Strong transitions at lower photon energies push at least one polarisation's ε₁ near or below zero there. Local fields and those transitions' lifetimes would move and weaken that resonance, so the values at this wavelength are only rough.", "Sunlight (AM1.5G) offers 52.5 mA/cm² above the band gap of 0.84 eV, of which a film 500 nm thick on a mirror, with no reflection at its front, absorbs 41.3 by direct transitions. With only the radiative loss of a perfect absorber with that gap, a film's efficiency would be 20.8%. That is as uncertain as the absorption near the edge.", "The shift exceeds the gap that it corrects, so the strength of the absorption near the edge is uncertain. Local fields would lower the index and the absorption most for light polarised perpendicular to its chains. If p, d or f levels of I form a band edge, spin–orbit coupling mixes them, which can brighten a weak or forbidden transition, though not one that parity forbids, and can shrink the spread between polarisations.", "The onsets share the error of HSE06's gap. In our tests on 27 semiconductors to which it gave under 1 eV, HSE06 missed the measured gap by 0.2 eV on average.", "The remaining notes are on the crystal's structure and ground state.", "In r²SCAN+rVV10, a gap as narrow as this crystal's is often half the real one, or less."]}, "run_times": {"this_property": ["HSE06 single point with band energies (8 atoms, 64 k-points, bands at 2 k-points): 15 s on 16 vCPUs (AMD EPYC).", "r²SCAN+rVV10 single point with independent-particle optics (8 atoms, 120 k-points, 60-point k-mesh for the optics, 94 bands, k·p interpolation between the k-points): 61 s on 4 vCPUs (Intel Xeon).", "r²SCAN+rVV10 single point with independent-particle optics (8 atoms, 120 k-points, 1 k-point for the optics, 22 empty bands): 47 s on 4 vCPUs (Intel Xeon).", "Together these used 11 vCPU-minutes."]}}